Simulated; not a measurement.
{"formula": "TlCl", "space_group": "Pm-3m", "property": "the optical frequencies, with the atoms that move in each", "method": {"name": "lattice dynamics at Γ, starting from the crystal as relaxed in PBE", "program": "our DFT code", "run_in": "PBE", "as_run": ["Our DFT code calculated the vibrations at Γ by perturbation theory in PBE, for the relaxed crystal."], "by_quantity": ["highest phonon at Γ without LO–TO splitting: PBE; too near zero to be told from an imaginary frequency"], "in_general": "The harmonic frequencies at the zone centre of the primitive cell are calculated in the ground state's own method and magnetic order, for a metal or an insulator. They leave out the longitudinal shift, anharmonicity and the rest of the zone, so they can't show that a crystal is stable. Against 15 or more crystals' measurements, r²SCAN's and HSE06's highest frequency was typically 2 or 3% off, more if soft. Our DFT code gives the force constants, or VASP the forces on displaced atoms, from which our own scripts take them. The scripts impose the crystal's symmetry and the acoustic sum rule, and find the modes."}, "notes": ["Our DFT code calculated the vibrations at Γ by perturbation theory in PBE, for the relaxed crystal."], "caution": "Some of these results are doubtful; see the notes after them.", "values": {"lowest_optical_vibration_at_Γ_in_cm⁻¹": 18, "highest_vibration_at_Γ_without_the_longitudinal_shift_in_cm⁻¹": 18}, "structure": {"cell": {"a": 3.9}, "sites": [["Tl", "1a", 0, 0, 0], ["Cl", "1b", 0.5, 0.5, 0.5]], "relaxed_in": "PBE", "starting_structure": "a measured one from the Crystallography Open Database"}, "notes_on_the_results": {"notes": ["Optical vibrations at Γ in cm⁻¹: 18 (×3). Its kinetic energy is 85% Cl and 15% Tl. In a polar crystal these are the transverse frequencies.", "The lowest frequency is too near zero to tell whether the crystal would distort, since for such a vibration a real one under 20 cm⁻¹ can't be told from an imaginary one.", "Each element's frequency in cm⁻¹, if one of its atoms moved in every primitive cell, all in step, with the other atoms held, as a root mean square over sites and directions: Tl 7 and Cl 16. That leaves out the forces between an atom and its own copies, the nearest 3.9 Å away, so an atom that moved alone could be far faster. The root mean square of all the frequencies at Γ, with the three acoustic ones as zero, is 13 cm⁻¹."], "on_the_method": {"caveats": ["The lowest frequency is too near zero to tell whether the crystal would distort, since for such a vibration a real one under 20 cm⁻¹ can't be told from an imaginary one."]}}, "run_times": {"this_calculation": ["Our DFT code, PBE DFPT Γ-point phonons with their ground state (2 atoms, 256 k-points): 2 s on 4 vCPUs (AMD EPYC)."]}}